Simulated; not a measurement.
{"formula": "SrCuSF", "space_group": "P4/nmm", "property": "point defect", "of": {"defect": "Cu vacancy"}, "method": {"name": "r²SCAN supercell at one k-point, searched from several starting structures in PBEsol, corrected for its size, and set against HSE06's band edges", "program": "VASP 6.6.1, with our DFT code for the band edges and the permittivity, and pydefect 0.10.1 for the correction", "known_error": "This sort of defect wasn't checked systematically, but donors' levels deeper than 0.1 eV were 0.4 eV from measured ones on average, and anion vacancies' 0.6 eV; formation energies were 0.5 eV off for Schottky and Frenkel pairs, nearly all in halides, and a like calculation of neutral oxygen vacancies was 0.8 eV off."}, "notes": ["Charges from +1 to −1 were calculated, in a supercell of 64 atoms whose images lie 11.1 Å apart. There, at one mean-value k-point, away from Γ, VASP relaxed seven defect structures with PBEsol, and then, with r²SCAN, the best at each charge that the defect held. A relaxation stops, often at its first step in the second functional, once it is predicted to gain under 4 meV more in the first or 8 meV in the second, and that gain is counted. One that runs out of steps may have up to 50 meV left. The size correction (after Kumagai and Oba) uses a static permittivity of 10.9 to 13.3 by axis.", "The remaining notes are on the crystal's structure and ground state.", "r²SCAN puts Cu's and Ag's filled d levels too high, so such a compound's gap is typically 0.6 to 1.1 eV too narrow, and can close."], "caution": "Some of these results are doubtful; see the notes after them.", "structure": {"origin_choice": 2, "cell": {"a": 3.935, "c": 8.664}, "sites": [["Sr", "2c", 0.25, 0.25, 0.3308], ["Cu", "2a", 0.75, 0.25, 0], ["S", "2c", 0.25, 0.25, 0.8396], ["F", "2b", 0.75, 0.25, 0.5]], "relaxed_in": "r²SCAN", "starting_structure": "a calculated one from the Materials Project"}, "values": {"host_band_gap_eV": 2.87, "stable_charges": [0, -1], "transition_levels": [{"charges": "0/-1", "above_valence_band_eV": 0.14, "below_conduction_band_eV": 2.73, "kind": "shallow acceptor"}], "formation_energy_with_fermi_level_at_valence_band_top_eV": {"0": 0.63, "-1": 0.77}, "formation_energy_with_fermi_level_in_mid_gap_eV": -0.66, "growth_for_these_energies": {"favours_the_defect": "most", "chemical_potentials_from_elements_at_0_K_eV": {"Cu": -0.23}, "in_equilibrium_with": ["solid SrF₂ from the Materials Project", "solid SrS from the Materials Project", "solid CuS from the Materials Project"]}, "opposite_growth": {"chemical_potentials_from_elements_at_0_K_eV": {"Cu": 0.0}, "in_equilibrium_with": ["elemental Cu"], "adds_to_formation_energy_eV": 0.23}}, "ground_state": {"method": "r²SCAN", "program": "our DFT code", "energy_above_hull_meV_per_atom": 0, "magnetic_order": "none"}, "notes_on_the_results": {"notes": ["Aligned by the mean electrostatic potential, HSE06's valence-band top lies 0.71 eV below r²SCAN's, and its conduction-band bottom 0.10 eV above r²SCAN's, whose gap is 2.06 eV with the supercell's settings. Unless it is said below, a deep level stays put while those edges move, so its depth changes by that edge's shift.", "The level (0/−1) is shallow: no deeper state of its hole was found by a search that began in PBEsol, and a hydrogen-like model with a calculated band mass of 1.6 free-electron masses binds it by roughly 0.14 eV.", "At a charge of −1, its 4 nearest S (at first 2.41 Å away) move about 0.05 Å outwards, and its 4 nearest Cu (at first 2.78 Å away) move about 0.05 Å inwards.", "F₂ is taken as no richer than at 1000 K and 1 bar, and all else is at 0 K. With the Fermi level less than 2.10 eV below the conduction-band bottom its energy is below zero, so it would form until it had pushed the Fermi level back.", "HSE06 often makes so wide a gap too narrow, by a few tenths of an eV or, in the widest, by over 2 eV, so levels may lie further from one edge or both than is given, and one just inside the true gap may be missed. The edges' error also passes into the formation energies of charged states, and of those with a shallow or localised carrier."]}, "run_times": {"this_property": ["Our DFT code, r²SCAN single point (8 atoms, 64 k-points): 7 s on 4 vCPUs (AMD EPYC).", "Our DFT code, HSE06 single point (8 atoms, 64 k-points): 14 s on 16 vCPUs (AMD EPYC).", "Our DFT code, r²SCAN single point with band energies (8 atoms, 128 k-points, bands at 4 k-points): 9 s on 4 vCPUs (AMD EPYC).", "Our DFT code, r²SCAN DFPT Γ-point phonons, permittivity and Born charges with their ground state (8 atoms, 100 k-points, further k-points of its own for the field's response): 30 s on 16 vCPUs (AMD EPYC).", "pydefect, finite-size charge corrections, 6 runs: 2 s each on 4 vCPUs (Intel Xeon), summing to 12 s.", "Its runs, timed or not, include those on the perfect crystal, and any on an element, but not those behind its hull of competing phases."]}}